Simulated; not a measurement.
{"formula": "Ba6Zn6ZrS14", "space_group": "I4/mcm", "property": "effective masses", "method": {"name": "r²SCAN+rVV10 without spin–orbit coupling or phonons, as the bare bands' conductivity masses, averaged over each edge's carriers at 300 K", "program": "The DFT code and BoltzTraP2 26.3.1", "known_error": "In our tests against HSE06 with spin–orbit coupling, r²SCAN's mean masses were 8% off for the electrons of 12 semiconductors and 13% off for the holes of nine, which were mostly too light."}, "notes": ["A carrier's mass is the harmonic mean over directions.", "The distance to the next band is the least at one k-point, among the states within 0.1 eV of the edge.", "Spin–orbit coupling splits a degenerate valence top, and can make the holes' density-of-states mass lighter.", "Coordinates of k are in the reciprocal axes of the conventional cell.", "The remaining notes are on the crystal's structure and ground state.", "The gap in r²SCAN+rVV10 is typically 20 to 30% too narrow, by our tests."], "structure": {"cell": {"a": 16.287, "c": 9.848}, "sites": [["Ba", "8h", 0.2288, 0.7288, 0], ["Ba", "16j", 0.1983, 0, 0.25], ["Zn", "8h", 0.3825, 0.8825, 0], ["Zn", "16l", 0.0891, 0.5891, 0.15], ["Zr", "4c", 0, 0, 0], ["S", "4a", 0, 0, 0.25], ["S", "4b", 0, 0.5, 0.25], ["S", "16k", 0.0157, 0.6729, 0], ["S", "16k", 0.1122, 0.1135, 0], ["S", "16l", 0.1682, 0.6682, 0.2919]], "relaxed_in": "r²SCAN+rVV10", "starting_structure": "a calculated one from the Materials Project"}, "values": {"electron_mass_mₑ": 1.6, "electron_masses_by_direction_mₑ": {"in the ab plane": 3.8, "along c": 0.72}, "electron_density_of_states_mass_mₑ": 3.9, "effective_density_of_conduction_states_at_300_K_per_cm3": 1.9e+20, "conduction_bottom_at": "zone-boundary point k = (0.5, 0.5, 0)", "distance_to_the_next_conduction_band_eV": 0.0, "hole_mass_mₑ": 1.9, "hole_masses_by_direction_mₑ": {"in the ab plane": 2.1, "along c": 1.7}, "hole_density_of_states_mass_mₑ": 2.9, "effective_density_of_valence_states_at_300_K_per_cm3": 1.2e+20, "valence_top_at": "Γ", "distance_to_the_next_valence_band_eV": 0.0}, "ground_state": {"method": "r²SCAN+rVV10", "program": "dft", "energy_above_hull_meV_per_atom": 0, "magnetic_order": "none"}, "notes_on_the_results": {"notes": ["The conduction band comes within 0.02 eV of its bottom at Γ too.", "Two bands meet at the valence top."]}, "run_times": {"this_property": ["r²SCAN+rVV10 single point with band energies, 7 runs (54 atoms, 3×3×3 k-mesh): from 56 s (bands at 1 k-point) to 15 min (bands at 320 k-points) on 16 vCPUs (AMD EPYC), summing to 50 min.", "BoltzTraP2, band interpolation and Boltzmann transport (54 atoms, 11 bands, 332 irreducible k-points): 4 s on 4 vCPUs (AMD EPYC).", "Together these used 13 vCPU-hours."]}}